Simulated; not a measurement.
{"film": "amorphous In–Ga oxide (In:Ga = 1:5)", "defect": "one F in place of an O", "series": "F atoms in place of O in amorphous In–Ga oxide (In:Ga = 1:5), from site to site", "method": "Plane-wave PAW DFT in our DFT code, at the one k-point (¼, ¼, ¼) and at the film's own fixed lattice. r²SCAN found the structures, with the middle of a smooth cutoff at 330 eV in the searches and then at 540 eV. HSE06, DD-PBE0 and HISS are single points at those structures, at 510 eV. DD-PBE0 has 1/ε∞ = 0.298 of exact exchange, by the film's calculated ε∞, and HISS is a double range-separated hybrid. An even number of electrons was relaxed without spin, and then tested for a lower magnetic state in r²SCAN, but not in the hybrids. \"HSE06, relaxed\" is no single point, but has each structure converged again in HSE06. At each charge DFT relaxed starting structures about the site. Where a first round of those gave a form of the wanted sort, with an even number of electrons, a learned potential proposed more. The lowest form of that sort was taken, which needn't be the lowest in the cell. Where hops were searched, it then settled, step by step, into any lower minimum that it reaches with its charge kept, either over less than 0.2 eV or, if that minimum is no hop away, by a way no higher than its lowest hop. The film wasn't annealed about it. At +1 it's the ion F⁻ at the chosen O's site, or within 2.5 Å of it. At −1, r²SCAN searched for a form that traps two further electrons on metals, of which one lies within 4.2 Å of that site or of the ion. Where there is none, or the level (+1/−1) lies over the conduction edge, it's a shallow donor as far as this search shows, and any such trap is at most metastable. Its starts had the ion at or beside its site, so that form and level are for an ion that has had no time to diffuse away. Parting into a neutral vacancy and a distant ion is often lower, and is estimated apart, where both were calculated. That adds the vacancy's formation energy to that of the added ion that is its cell's lowest in r²SCAN, with no interaction or barrier. Charge 0 wasn't searched, since all three traps of one electron that we tested gave it to the band in a larger cell. A formation energy has the Fermi level at the same method's conduction edge, counts F from ½F₂ and O from ½O₂ at rest, and has Kumagai and Oba's correction for a charge's images. A level (q/q′) is the Fermi level at which those charges' lowest forms tie. Unless they say otherwise, levels are counted from the same method's conduction edge in the perfect cell, with its atoms at rest, so a positive one is in the band. The valence edge is that cell's highest filled level, and a level under it means that the holes would rather be in the band. Two charges' forms may lie at different places, and what is calculated from both then includes the energy of that move. The edges are from a 2×2×2 mesh through Γ. Electrons that spread over more than a quarter of the atoms are the band's, and give no value. Atoms' charges and spins, lengths and harmonic wavenumbers are r²SCAN's, the last with all but the defect's own atoms held. A free energy adds the ideal gases, those atoms' modes and an O₂'s spin states, less the chosen O's three modes for each O of the film that those atoms include or replace, and no other change in the film's vibrations or edges. To see whether the glass itself had relaxed, each of r²SCAN's forms was undone and relaxed, which can miss a gain. A form one hop away wasn't, and may include one. It's the end of a hop that was recorded, and others may end lower. In, Ga and Zn count as bonded to O, F or N within 2.65, 2.35 and 2.5 Å, and to Cl within 0.35 more. Two anions are bonded within 2.1 Å, or 2.3 with Cl. A metal's count of O leaves out an added O₂. Its bond to O is broken or made if it passes that length by 0.15 Å on both sides. Coordinates are in Å from the middle of the defect's anions, or from the O that has most of a lone hole, as are a form's distances to the chosen site and to other forms. The film's change leaves out any atom that is added or taken out, with its bonds.", "film's_making": "The film is modelled by 8 cubic, periodic and stoichiometric cells of 180 atoms, with no surface and no hydrogen of their own. A learned potential cooled each from a melt, at 10 K/ps from 1,900 to 700 K, at no pressure. r²SCAN relaxed the cells to zero pressure, though a cube keeps a shear stress of about 1 GPa, and aged them: it put a vacancy (neutral, and +2) or a proton at each O, or a hydride beside each metal atom, relaxed, undid that and relaxed again, and kept any form that was over 0.04 eV lower with no O–O or metal–metal bond. A wider search can still find lower ones. A sputtered or ALD film isn't made so, and its structure may differ.", "known_errors": "At 30 sites of ten such defects in three compositions, r²SCAN's search was repeated with up to twice the starts and other random shakes. Of their 55 forms, 51 kept their energy within 0.05 eV. The other four differed by 0.3 to 0.5 eV (20 to 35% of r²SCAN's mean gap), two each way, so a search can miss a lower form. The two that fell were among the five traps beside F or Cl, so the level (+1/−1) may well be too high, there by 0.15 eV. In cells four times as large, relaxed again in r²SCAN at the lower cutoff and with no new search, 55 formation energies moved by 0.13 eV, and 39 levels by 0.12 (root mean squares; both about 9% of that gap). Those of charged added O, of two holes and of two trapped electrons moved by up to 0.5. At the same structures, 16 r²SCAN levels differed in VASP by 0.04 eV, and 47 formation energies by 0.08 (root mean squares; 3 and 6% of that gap). From each method's conduction edge, 27 two-electron levels of added O, and of N, F or Cl in an O's place, lay on average 0.60 eV higher in r²SCAN than in the RPA with G₀W₀'s edge, and 0.42 higher in HSE06 (20 and 14% of G₀W₀'s gap). DD-PBE0's and HISS's differed from the RPA's by 2 and 4% of it (root mean squares).", "lab_check": "No energy or level of this defect in an amorphous film was compared with a measurement, so those and their trends with composition are unchecked. In crystals, the enthalpies of making ZnF₂ and GaF₃ from their metals' oxides and F₂, with O₂ given off, were compared with measured ones, at 298 K and with r²SCAN's harmonic modes. HSE06's were 2.5% off (0.05 eV for each F; a root mean square), within our bar of 0.2 eV, r²SCAN's and DD-PBE0's 3%, and HISS's 6%. In crystalline In₂O₃ and ZnO, r²SCAN's search found no form that traps further electrons. That agrees with measured films of In₂O₃ and (Mg,Zn)O, in which F is a shallow donor, though most of their F gives no carrier. HSE06's gap of amorphous InGaZnO₄ is 21% under measured ones, and DD-PBE0's and HISS's are 8 to 9% over.", "cell": {"atoms": "In12 Ga60 O108", "side_Å": 12.96, "film's_density_g/cm³": 5.5}, "site": "cell 5, site 147 (Ga3), an O that was chosen at random, apart from its cell's others", "that_O_in_the_perfect_film": {"its_metals_(and_how_many_O_each_has)": "Ga at 1.85 Å (4 O), Ga at 1.90 Å (5 O), Ga at 1.91 Å (5 O)", "Bader_charge_e": -1.32, "electron's_potential_energy_over_the_mean_at_O_eV": -0.59, "atoms_within_3.5_Å_of_it_xyz": "O 0.00 0.00 0.00; Ga -1.01 -1.36 -0.75; Ga -0.53 1.81 -0.25; Ga 1.11 -0.53 1.45; O 1.93 -1.97 0.48; O -1.78 1.98 1.10; O 0.88 0.95 2.59; O 0.70 -0.55 -2.78; O -2.03 -0.57 -2.03; O -0.05 -1.62 2.53; O 0.89 2.22 -1.92; Ga 1.94 0.77 -2.26; O 0.78 2.93 0.56; O -0.23 -2.86 -1.49; O -1.55 2.39 -1.68; O -2.19 -2.56 0.08; O 3.24 0.13 -1.11"}, "cell's_gap_eV": {"r²SCAN": 2.15, "HSE06": 3.26, "DD-PBE0": 4.45, "HISS": 4.27, "HSE06, relaxed": 3.32}, "calculated_static_permittivity_in_the_correction": 11.8, "charges": [{"charge": "+1", "starting_structures": "26", "it_is": "a fluoride ion", "its_anions": [{"atom": "F", "its_metals_(and_how_many_O_each_has)": "Ga at 1.89 Å (4 O), Ga at 2.04 Å (4 O), Ga at 2.17 Å (4 O)", "Bader_charge_e": -0.79}], "from_the_chosen_site_Å": 0.44, "film's_change": {"furthest_move": "O by 1.03 Å", "move_over_0.5_Å": "1 O", "bonds_broken": "1 Ga–O", "bonds_made": "2 Ga–O"}, "atoms_within_3.5_Å_xyz": "F 0.00 0.00 0.00; Ga -0.29 1.82 -0.41; Ga -0.36 -1.74 -1.01; Ga 1.42 -0.83 1.41; O 1.36 -1.95 -0.04; O -1.51 1.94 0.95; O -1.60 -0.88 -2.07; O 1.24 0.67 2.46; O 1.11 2.72 0.46; O 1.16 1.96 -2.00; O 0.98 -0.77 -2.78; O -1.29 2.18 -1.89; O 0.32 -1.89 2.53; O -1.63 -2.88 -0.13; Ga 2.26 0.53 -2.37", "its_own_atoms'_wavenumbers_cm⁻¹": [503, 270, 173], "formation_energy_eV": {"r²SCAN": 0.44, "HSE06": 0.72, "DD-PBE0": 1.21, "HISS": 1.16, "HSE06, relaxed": 0.77}, "of_which_the_images'_correction_in_r²SCAN_eV": 0.1, "to_add_for_a_free_energy_eV": {"against": "1 bar of F₂ and 0.2 bar of O₂", "100 °C": -0.07, "250 °C": -0.1, "400 °C": -0.13}}, {"charge": "−1", "starting_structures": "48, of which 20 shared their charge with a band, or had no bond to hold it", "it_is": "a fluoride ion, with two electrons trapped near it", "its_anions": [{"atom": "F", "its_metals_(and_how_many_O_each_has)": "Ga at 1.90 Å (4 O), Ga at 2.07 Å (3 O), Ga at 2.17 Å (4 O)", "Bader_charge_e": -0.8}], "trapped_electrons": {"of_the_highest_filled_level": "Ga with 3 O has 25% (and gains 0.72 e), Ga with 3 O has 18% (and gains 0.49 e)", "closest_of_those_metals": "Ga–Ga at 2.41 Å, against 3.17 in the perfect film"}, "from_the_chosen_site_Å": 1.1, "film's_change": {"furthest_move": "Ga by 0.72 Å", "move_over_0.5_Å": "1 Ga", "bonds_broken": "1 Ga–O"}, "atoms_within_3.5_Å_xyz": "F 0.00 0.00 0.00; Ga -1.30 1.39 0.07; Ga -0.35 -1.36 1.52; Ga 1.11 0.17 -1.86; O 0.16 1.77 -1.71; O -0.04 2.47 0.91; O -0.09 -1.17 -2.39; O 2.53 -0.46 -0.77; O -0.01 0.13 2.70; Ga -1.96 -2.09 -0.11; O 1.07 -2.54 0.85; O -2.50 1.10 1.42; O 2.58 1.00 1.59; Ga 0.85 1.89 2.46; O -2.33 1.75 -1.37; Ga 0.73 3.37 -0.46; O -2.83 -1.31 -1.56", "its_own_atoms'_wavenumbers_cm⁻¹": [434, 354, 216], "trapped_electrons'_Kohn–Sham_level_from_the_conduction_edge_eV": {"r²SCAN": -1.2, "HSE06": -1.96, "DD-PBE0": -3.04, "HISS": -2.67, "HSE06, relaxed": -1.96}, "formation_energy_eV": {"r²SCAN": 0.93, "HSE06": 0.75, "DD-PBE0": 0.26, "HISS": 0.44, "HSE06, relaxed": 0.72}, "of_which_the_images'_correction_in_r²SCAN_eV": 0.1, "to_add_for_a_free_energy_eV": {"against": "1 bar of F₂ and 0.2 bar of O₂", "100 °C": -0.06}}], "between_the_charges'_forms_in_r²SCAN_Å": {"+1 and −1": 1.3}, "levels_from_the_conduction_edge_eV": {"(+1/−1)": {"r²SCAN": 0.25, "HSE06": 0.01, "DD-PBE0": -0.48, "HISS": -0.36, "HSE06, relaxed": -0.03}}, "stablest_of_these_charges_at_the_conduction_edge,_before_any_hop": {"r²SCAN": "+1", "HSE06": "+1", "DD-PBE0": "−1", "HISS": "−1", "HSE06, relaxed": "−1"}, "those_methods_agree_on_it": false, "formation_energy_of_this_site's_bare_vacancy,_before_any_settling_elsewhere,_by_charge_eV": {"+2": {"r²SCAN": 4.62, "HSE06": 4.94, "DD-PBE0": 6.04, "HISS": 6.15, "HSE06, relaxed": 5.05}, "0": {"r²SCAN": 4.56, "HSE06": 4.4, "DD-PBE0": 4.5, "HISS": 4.8, "HSE06, relaxed": 4.4}}, "energy_of_filling_it_from_½F₂,_with_electrons_at_the_conduction_edge_eV": {"from charge 0 to +1": {"r²SCAN": -4.12, "HSE06": -3.67, "DD-PBE0": -3.28, "HISS": -3.64, "HSE06, relaxed": -3.62}, "from charge +2 to +1": {"r²SCAN": -4.18, "HSE06": -4.21, "DD-PBE0": -4.82, "HISS": -4.99, "HSE06, relaxed": -4.27}}, "if_it_parts_into_that_vacancy_and_a_distant_ion": {"added_ions_compared_in_this_cell": 2, "formation_energy_of_the_lowest_at_−1_eV": {"r²SCAN": -3.17, "HSE06": -3.16, "DD-PBE0": -3.72, "HISS": -3.78}, "its_sum_with_the_neutral_vacancy's_eV": {"r²SCAN": 1.39, "HSE06": 1.24, "DD-PBE0": 0.77, "HISS": 1.02}, "that_sum_over_the_searched_form_at_−1_eV": {"r²SCAN": 0.46, "HSE06": 0.49, "DD-PBE0": 0.52, "HISS": 0.58}, "level_(+1/−1)_with_that_sum,_from_the_conduction_edge_eV": {"r²SCAN": 0.48, "HSE06": 0.26, "DD-PBE0": -0.22, "HISS": -0.07}}, "notes": ["In r²SCAN and HSE06 it's a shallow donor here, unless the ion can leave its site behind, and this form at −1 is at most metastable."], "note_on_the_runs": "A run of rough relaxations has up to four, with the time of all and the steps of the longest.", "run_times": ["rough r²SCAN relaxations of a search, in our DFT code, 24 runs (180 atoms): 145 to 1,878 s each on 4 vCPUs (AMD EPYC, Intel Xeon).", "relaxations with a learned potential, and not DFT (180 atoms): 7 s on one shared H100.", "r²SCAN relaxation and single point, in our DFT code, 3 runs (180 atoms): 201 to 268 s each on 8 vCPUs (AMD EPYC, Intel Xeon).", "single points in HSE06, DD-PBE0, HISS, with the search for lower states, in our DFT code, 3 runs (180 atoms): 40 to 66 s each on one H100.", "HSE06 relaxation and single point, in our DFT code, 3 runs (180 atoms): 22 to 26 s each on one H100.", "r²SCAN force constants by finite differences, in our DFT code, 3 runs (180 atoms): 275 to 602 s each on 8 vCPUs (AMD EPYC, Intel Xeon).", "the molecule F₂ in each method, with its modes, in our DFT code (2 atoms): 280 s on 8 vCPUs (Intel Xeon).", "the molecule O₂ in each method, in our DFT code (2 atoms): 52 s on one H200.", "rough r²SCAN relaxations of a search, in our DFT code (180 atoms): 43 s on 8 vCPUs (AMD EPYC).", "single points in r²SCAN, HSE06, DD-PBE0, HISS, with the search for lower states, in our DFT code (180 atoms): 133 s on one H100.", "single points in HSE06, with the search for lower states, in our DFT code (180 atoms): 40 s on one H100."]}